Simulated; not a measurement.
{"property": "binding of a point defect to a dislocation", "host": "InP", "host_structure": "zinc-blende", "dislocation": "90° Shockley partial", "burgers_vector": "1/6⟨112⟩, 2.41 Å long", "line": "⟨110⟩", "glide_plane": "{111}", "core": "P core", "form": "glide set, with the double-period reconstruction", "defect": "Ti in place of In", "series": ["Substitutes for In, and its vacancy, at the 90° Shockley partial (P core; double period) in InP, by defect", "Ti in place of In at the dislocations of InP, by dislocation"], "definition": "The defect's energy in the perfect crystal less that at its best place found at the core, each over the same cell without it, so that a positive value means attraction. The defect is defined by the atoms added and removed, and may take any shape. The main value has the Fermi level at the middle of each method's own gap, and on each side the charge that HSE06 makes stable there, among those found. The cores' own bands keep their filling.", "cell": "A periodic cell of 576 atoms, 16.7 Å long along the line, has two straight dislocations of opposite sign, joined by a ribbon of intrinsic stacking fault. Each lies 20 Å from the nearest other, and the cell was strained to cancel its mean stress, except along the line. The two cores are chemically unlike, and can carry opposite charges, which shifts each one's electrostatic potential. One dislocation takes the defect.", "method": "Plane-wave PAW DFT in our DFT code, at 0 K, with no vibrations or spin–orbit coupling. Every run has a cutoff of 330 eV (the middle of its fade, and below the program's default for many elements) and Gaussian smearing of 0.01 eV. r²SCAN relaxed the structures, at its own lattice. The values in HSE06 and a dielectric-dependent r²SCAN hybrid (10.3% exact exchange, which is 1/ε∞ in r²SCAN) are single points on those. Each supercell's energy follows our DFT code's search for lower electronic states, magnetic ones included. The reference is a perfect supercell of 576 atoms with the same length along the line. Forces are under 0.02 eV/Å, at the k-point (¼, ¼, ¼). Charged cells have Kumagai and Oba's correction, with r²SCAN's static permittivity (a mean of 12.7), and the two cells are aligned by the potential at the atoms farthest from the cores. A charge counts only where our own test finds its carriers bound to the defect, and not spread through the cell or along a core. A carrier that only a hybrid's own relaxation would trap is missed.", "search": "At the core the learned potential PET-MAD made 65 relaxations, from unlike sites and from random leaps. At each charge of the main search another learned potential relaxed 45 starts. DFT relaxed 17 structures: the lowest of those and some sites picked for their strain or bonding, and at other charges its own lowest and some with a bond opened. The perfect crystal was searched likewise, with 4 in DFT.", "known_errors": "This kind of calculation missed its small check against measurements. In Si, r²SCAN binds neutral O 44% and neutral B 90% more strongly than measured, and neutral Au 53% more weakly, though measurements average over sites. A weaker check of sites, mostly against images of nitride alloys, passed with 9 of 10: in eight cases in GaN, AlN and diamond (four from one experiment) r²SCAN puts the solute on the observed side of the core, as its size alone would, and in GaN it picks the dislocation that gathers more Al, but not the one that gathers more Mg. Binding energies in other hosts, and the charge levels, are unchecked. In 15 repeats, a cell with 1.8 times the atoms changed r²SCAN's binding by 0.025 eV (3%) on average, and by up to 0.08 eV (20%) for a charged dopant in GaAs. In 5, a longer line changed it by 0.016 eV (1%) on average. In 29 random cases, two searches from different seeds, one twice as wide and neither with exchanges of atoms, gave main values within 0.05 eV in 25. For a vacancy and an interstitial in SiC they differed by 0.6 and 0.7 eV (19 and 66%). In 6 cases the energy at some charge differed by over 0.1 eV, so the other charges and the levels are less sure. On 67 bindings in 14 semiconductors, r²SCAN in VASP differed by 0.024 eV (2%) on average, and at most by 0.18 eV (43%), for Cu in InP. That leaves out five in which VASP ended in another spin state, and those in which it gave no value. In 58 tests of r²SCAN, PBEsol and RPBE on small cells, these settings gave forces within 0.5% of those at 600 eV with the default cores.", "charge": {"at_the_core": 0, "in_the_perfect_crystal": 0}, "binding_energy_eV": {"r²SCAN": 0.22, "HSE06": 0.2, "dielectric-dependent r²SCAN hybrid": 0.2}, "by_charge": {"+1": {"r²SCAN at the core": "4 P at 2.37–2.40 Å, 0.0 μB", "r²SCAN in the perfect crystal": "4 P at 2.41–2.42 Å, 0.0 μB"}, "0": {"r²SCAN at the core": "4 P at 2.40–2.53 Å, 1.0 μB", "r²SCAN in the perfect crystal": "4 P at 2.46 Å, 1.0 μB", "binding_eV": {"r²SCAN": 0.22, "HSE06": 0.2}}, "−1": {"r²SCAN at the core": "4 P at 2.47–2.58 Å, 2.0 μB", "r²SCAN in the perfect crystal": "4 P at 2.49 Å, 2.0 μB, and metastable, as freeing carriers to a band gains 0.24 eV"}}, "charge_levels": {"about": "Transitions between the charges that count, in eV above the perfect crystal's valence edge, so with no shallow, hydrogen-like ones. HSE06 has only the charges that r²SCAN makes stable in or near its gap, at the core or in the crystal. The core's are given only within the window in which the clean core stays neutral, as judged by the clean array's bands and by opening a bond to trap two carriers. Here it's narrowed by a deeper trap, which separate runs found by relaxing a guest's charged form without the guest.", "r²SCAN": {"crystal's_gap": 1.03, "in_the_perfect_crystal": {"+1/0": 0.66}, "window": [0.49, 0.97], "at_the_core": {"+1/0": 0.58, "0/−1": 0.79}, "binding_eV_with_the_Fermi_level_at_the_window's_ends": [0.4]}, "HSE06": {"crystal's_gap": 1.36, "in_the_perfect_crystal": {"+1/0": 0.59}, "window": [0.55, 1.23], "at_the_core": {"0/−1": 0.95}, "binding_eV_with_the_Fermi_level_at_the_window's_ends": [0.16]}}, "by_place": {"about": "r²SCAN's binding at each unlike place that it relaxed, with the charge 0 there and in the perfect crystal.", "columns": ["x from the core's middle (Å)", "y", "the clean site's volume (% over the crystal's)", "nearest atoms", "binding (eV)"], "rows": [[0.0, -2.6, -0.1, "4 P at 2.40–2.53 Å", 0.22], [0.2, -2.5, -0.4, "4 P at 2.41–2.53 Å", 0.21], [-0.6, 0.9, 4.4, "4 P at 2.46–2.56 Å", 0.18], [4.1, 0.8, 6.3, "4 P at 2.43–2.54 Å", 0.16], [-3.4, -2.5, -2.3, "4 P at 2.42–2.48 Å"], [3.6, -2.5, -1.4, "4 P at 2.40–2.47 Å", 0.12], [-2.3, -6.1, -3.4, "4 P at 2.41–2.44 Å", 0.11], [-11.9, -9.3, 0.0, "4 P at 2.45–2.47 Å", 0.01, "between the dislocations"]]}, "structures_in_r²SCAN": {"about": "Of the main states. Atoms are given in Å from the guest, with z along the line, and at the core y normal to {111}. The crystal's nearest neighbours are 2.56 Å apart. A Löwdin charge depends on its basis, and suits only a comparison of the two places.", "clean_core": {"period_ang": 8.35, "in_8.35_ang_of_line": {"rings_of_3_4_5_or_7_atoms": {"5": 4, "7": 8}, "atoms_without_their_four_usual_neighbours": {"P bonded to 3 In and 1 P": 4}}, "shortest_and_longest_bonds_ang": {"In–P": [2.49, 2.71], "P–P": [2.24, 2.24]}, "least_and_greatest_bond_angle_deg": [92, 133]}, "at_the_core": {"ang_from_the_core's_middle": 2.6, "side": "the extra half-plane's (compressed)", "clean_site's_Voronoi_volume_percent_over_the_crystal's": -0.1, "clean_site's_neighbours": {"P": 4}, "nearest_atoms": "4 P at 2.40–2.53 Å", "ang_off_its_site": 0.1, "host_atoms_that_moved_over_0.3_bonds": 0, "Lowdin_charge_e": 0.92, "moment_added_to_the_cell_muB": 1.0, "guest's_Hirshfeld_moment_muB": 0.83, "atoms": ["Ti 0.00 0.00 0.00", "P -2.17 -0.95 -0.35", "P 1.12 -0.90 1.94", "P 1.11 -0.94 -2.02", "P -0.76 2.32 0.64", "In -3.35 -0.06 1.72", "In 3.47 0.01 1.77", "In -0.63 3.42 -1.82", "P -2.84 2.44 1.49", "In -3.35 0.03 -2.38", "In 1.22 -3.47 1.85", "In 0.18 -0.03 4.15", "In -2.32 -3.48 -0.32", "In 0.20 -0.05 -4.20", "In 3.48 -0.10 -2.38", "In 0.83 3.51 2.29", "In 1.22 -3.48 -2.28", "P 3.13 2.56 1.64", "P 0.94 2.43 -3.61", "P -2.22 -0.82 3.88"]}, "in_the_perfect_crystal": {"nearest_atoms": "4 P at 2.46 Å", "ang_off_its_site": 0.0, "host_atoms_that_moved_over_0.3_bonds": 0, "Lowdin_charge_e": 0.94, "moment_added_to_the_cell_muB": 1.0, "guest's_Hirshfeld_moment_muB": 0.85, "relaxation_volume_from_the_cell's_pressure_ang3": -6.0, "atoms": ["Ti 0.00 0.00 0.00", "P -2.32 -0.83 0.02", "P 0.01 2.46 -0.02", "P 1.14 -0.83 2.02", "P 1.16 -0.80 -2.02", "In 1.20 -3.38 -2.07", "In 3.58 0.00 2.07", "In -3.59 0.00 -2.07", "In -1.19 3.38 2.07", "In 1.20 -3.39 2.09", "In 3.60 0.00 -2.09", "In -2.41 -3.40 0.01", "In -3.60 -0.01 2.08", "In -1.20 3.40 -2.08", "In 2.40 3.40 -0.01", "In 0.00 -0.01 4.16", "In 0.01 0.00 -4.16"]}}, "run_times": ["r²SCAN relaxation of the host alone in the dipole's cell, with a search for lower electronic states, in our DFT code (576 atoms): 53 s on one H100.", "a search of a defect's sites and shapes, with the learned potential PET-MAD, 2 runs (576 atoms): 232 to 244 s each on 16 vCPUs (AMD EPYC, Intel Xeon).", "r²SCAN relaxation of the defect in the dipole's cell, with a search for lower electronic states, in our DFT code, 17 runs (576 atoms): 80 to 521 s each on one H100.", "relaxations with a learned potential, and not DFT, 6 runs (576 atoms): 2 to 7 s each on one shared H100.", "HSE06 single point of the defect in the dipole's cell, with a search for lower electronic states, in our DFT code, 4 runs (576 atoms): 154 to 433 s each on one H100.", "HSE06 single point of the host alone in the dipole's cell, with a search for lower electronic states, in our DFT code (576 atoms): 114 s on one H100.", "r²SCAN relaxation of carriers that the clean core traps, in the dipole's cell, with a search for lower electronic states, in our DFT code (576 atoms): 789 s on one H100.", "r²SCAN relaxation of carriers that the clean core traps, in the dipole's cell, with a search for lower electronic states, in our DFT code (576 atoms): 63 s on one H200.", "HSE06 single point of carriers that the clean core traps, in the dipole's cell, with a search for lower electronic states, in our DFT code (576 atoms): 121 s on one H100.", "dielectric-dependent r²SCAN hybrid single point of the defect in the dipole's cell, with a search for lower electronic states, in our DFT code (576 atoms): 353 s on one H100.", "dielectric-dependent r²SCAN hybrid single point of the host alone in the dipole's cell, with a search for lower electronic states, in our DFT code (576 atoms): 139 s on one H200.", "r²SCAN relaxation of the host alone in the perfect supercell, with a search for lower electronic states, in our DFT code (576 atoms): 46 s on one H100.", "r²SCAN relaxation of the defect in the perfect supercell, with a search for lower electronic states, in our DFT code, 4 runs (576 atoms): 92 to 191 s each on one H100.", "HSE06 single point of the defect in the perfect supercell, with a search for lower electronic states, in our DFT code, 3 runs (576 atoms): 146 to 676 s each on one H100.", "HSE06 single point of the host alone in the perfect supercell, with a search for lower electronic states, in our DFT code (576 atoms): 111 s on one H200.", "dielectric-dependent r²SCAN hybrid single point of the defect in the perfect supercell, with a search for lower electronic states, in our DFT code (576 atoms): 590 s on one H100.", "dielectric-dependent r²SCAN hybrid single point of the host alone in the perfect supercell, with a search for lower electronic states, in our DFT code (576 atoms): 148 s on one H200."]}